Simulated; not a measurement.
{"formula": "TlCaLaCl6", "space_group": "P-31c", "property": "refractive index and optical absorption", "method": {"name": "r²SCAN+rVV10 by independent particles, moved to HSE06's gap, without excitons, local fields, phonons or spin–orbit coupling", "program": "dft", "known_error": "In our tests on 54 crystals with direct gaps over 1.2 eV, it missed the refractive index measured below the gap by 3% on average, while Abbe numbers were about a quarter too high, and absorption near the edge was often only half the measured."}, "notes": ["If p, d or f levels of Tl form a band edge, spin–orbit coupling mixes them, which can brighten a weak or forbidden transition, though not one that parity forbids, and can shrink the spread between polarisations. r²SCAN+rVV10 misplaces the f levels of La, so the transitions from or to them are unreliable.", "The onsets share the error of HSE06's gap. In our tests on ten halides of Tl or Pb, HSE06 without spin–orbit coupling missed the measured gap by 0.3 eV on average, either way.", "In our tests on five halides of Tl or Pb, HSE06's gap with the coupling was 0.4 to 1.0 eV narrower than the measured one.", "The remaining notes are on the crystal's structure and ground state.", "Without spin–orbit coupling, the gap in r²SCAN+rVV10 of a halide of Tl or Pb is typically about 10% too narrow.", "With spin–orbit coupling a gap in r²SCAN+rVV10 is usually too narrow, so it needn't be nearer the real one than the gap without."], "caution": "Some of these results are doubtful; see the notes after them.", "values": {"refractive_index_at_long_wavelengths": 1.72, "electronic_permittivity": 2.96, "refractive_index_at_589_nm": 1.75, "refractive_index_at_589_nm_by_polarisation": {"across c": 1.76, "along c": 1.73}, "birefringence_at_long_wavelengths": 0.026, "birefringence_at_589_nm": 0.027, "abbe_number": 37, "onset_of_direct_absorption_at_1_per_μm_eV": 5.66, "onset_above_band_gap_eV": 0.36, "onset_of_direct_absorption_at_10_per_μm_eV": 5.91, "direct_absorption_at_589_nm_per_μm": 0, "efficiency_of_an_ideal_solar_cell_0.5_μm_thick_by_direct_absorption_percent": 0.0}, "structure": {"cell": {"a": 7.274, "c": 12.802}, "sites": [["Tl", "2b", 0, 0, 0], ["Ca", "2c", "1/3", "2/3", 0.25], ["La", "2d", "2/3", "1/3", 0.25], ["Cl", "12i", 0.0069, 0.3742, 0.1307]], "relaxed_in": "r²SCAN+rVV10", "starting_structure": "a calculated one from the Alexandria database"}, "ground_state": {"method": "r²SCAN+rVV10", "program": "dft", "energy_above_hull_meV_per_atom": 84, "magnetic_order": "none"}, "notes_on_the_results": {"notes": ["Every transition is moved up by 1.21 eV, which makes the least direct gap 5.46 eV, as in HSE06. The band gap in HSE06 is 5.31 eV, and without phonons nothing is absorbed between the two.", "The transition across r²SCAN+rVV10's least direct gap, at Γ, is forbidden or nearly so: its Kane energy 2|p|²/m is under 0.01 eV. The first transition at that point whose mean Kane energy is 1 eV or more lies 1.88 eV higher.", "Some polarisation reaches 1 per μm at 5.59 eV, and at 5.70 eV all of them do, a spread of 0.11 eV. By axis, it is first reached at 5.70 eV across c and 5.59 eV along c.", "Up to 12 eV, the mean ε₂, smoothed by 0.1 eV, has peaks of 0.51 at 5.9 eV, 2.5 at 6.5 eV, 5.4 at 7.6 eV and 3.5 at 10.1 eV.", "Spin–orbit coupling, which is left out, narrows the least direct gap by 0.38 eV, and may move the onsets by as much."]}, "run_times": {"this_property": ["HSE06 single point with band energies (18 atoms, 12 k-points, bands at 3 k-points): 40 s on 16 vCPUs (Intel Xeon).", "r²SCAN+rVV10 single point with independent-particle optics (18 atoms, 48 k-points, 211 bands, k·p interpolation between the k-points): 2.9 min on 4 vCPUs (Intel Xeon).", "r²SCAN+rVV10 single point with independent-particle optics (18 atoms, 48 k-points, 1 k-point for the optics, 82 empty bands): 65 s on 4 vCPUs (Intel Xeon).", "Together these used 27 vCPU-minutes."]}}